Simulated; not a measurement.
{"formula": "Au9Ga2Bi", "space_group": "P6/mmm", "property": "electric field gradients and quadrupole couplings", "method": {"name": "r²SCAN", "program": "dft", "known_error": "These runs use's own PAW data, which differ from the ground state's."}, "notes": ["Spin–orbit coupling is left out, which can move the gradients at and beside Au and Bi. In our tests it moved some heavy elements' by next to nothing, and Bi's in Bi₂Se₃ by over half."], "caution": "Some of these results are doubtful; see the notes after them.", "structure": {"cell": {"a": 8.885, "c": 3.251}, "sites": [["Au", "3f", 0.5, 0, 0], ["Au", "6m", 0.1847, 0.3694, 0.5], ["Ga", "2c", "1/3", "2/3", 0], ["Bi", "1a", 0, 0, 0]], "relaxed_in": "r²SCAN", "starting_structure": "a calculated one from the Alexandria database"}, "values": {"sites": {"Au1": {"Vzz_1e21_V_per_m2": 4.41, "asymmetry": 0.47, "isotope": "197Au", "quadrupole_coupling_size_MHz": 58.3, "highest_NQR_line_MHz": 30.2}, "Au2": {"Vzz_1e21_V_per_m2": -14.3, "asymmetry": 0.2, "isotope": "197Au", "quadrupole_coupling_size_MHz": 189, "highest_NQR_line_MHz": 94.9}, "Ga": {"Vzz_1e21_V_per_m2": 9.27, "asymmetry": 0.0, "isotope": "69Ga", "quadrupole_coupling_size_MHz": 38.3, "highest_NQR_line_MHz": 19.2}, "Bi": {"Vzz_1e21_V_per_m2": -3.74, "asymmetry": 0.0, "Vzz_axis": "along c (towards a neighbouring Bi)", "isotope": "209Bi", "quadrupole_coupling_size_MHz": 38.1, "highest_NQR_line_MHz": 6.35}}}, "ground_state": {"method": "r²SCAN", "program": "dft", "energy_above_hull_meV_per_atom": 65, "magnetic_order": "none"}, "notes_on_the_results": {"notes": ["The gradients are for atoms at rest. Vzz is the tensor's principal value of largest size. A coupling is the size of eQVzz/h, for the isotope's tabulated quadrupole moment Q (Stone, IAEA, INDC(NDS)-0833, 2021, and for Bi arXiv:2503.19488). A site's number counts its element's sites in the structure's order.", "At Bi, a coarser mesh of k-points changes the gradient by 17%.", "By Löwdin's projections in the DFT code, Bi's p orbital along the axis of Vzz holds 1.02 electrons, and the two across it 1.13 each on average. These counts move charge from anions to cations, so they compare only between sites with like neighbours, and to about 0.03 electron. In our tests an imbalance of under 0.2 electron followed the gradient poorly.", "The gradient at Au1 and Au2 is less sure than the known error says. Those of linear gold(I) were 11 to 38% too small, and those of square-planar gold(III) up to 1.9 mm/s off, most of all where the measured one is near zero.", "At Au1, Au2 and Ga, a coarser mesh of k-points may change the gradient by up to a quarter, or by 0.04 × 10²¹ V/m² where it is small."]}, "run_times": {"this_property": ["r²SCAN single point with electric field gradients (12 atoms, 980 k-points): 50 s on 4 vCPUs (Intel Xeon).", "r²SCAN single point with electric field gradients on a coarser k-mesh as a check (12 atoms, 540 k-points): 24 s on 4 vCPUs (Intel Xeon).", "r²SCAN single point (12 atoms, 540 k-points): 60 s on 4 vCPUs (Intel Xeon).", "Together these used 8.9 vCPU-minutes."]}}